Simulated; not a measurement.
{"formula": "CeZn5", "space_group": "P6/mmm", "property": "magnetic moments under pressure", "method": {"name": "r²SCAN, from cells of slightly less and more volume with the shape and atoms relaxed, at 0 K", "program": "dft", "known_error": "In our tests of r²SCAN on three strongly magnetic metals, the net moment's fall with pressure was within 12% of the measured one in two of them, but three times too small in YFe₂, and in 29 crystals whose d ln m/d ln V was 1 or more, another meta-GGA found no magnetic order in half, and typically differed by a factor of two in the rest."}, "notes": ["The remaining notes are on the crystal's structure and ground state.", "r²SCAN leaves the 4f electron of trivalent Ce at the Fermi level, which can make an insulator a metal. A partly filled 4f shell has several states in r²SCAN, and a calculation can end in one that is up to 0.1 eV per atom above the lowest.", "r²SCAN can give a metal moments that are too large, or that the real one lacks, and can choose the wrong order."], "caution": "Some of these results are doubtful; see the notes after them.", "values": {"log_moment_slope_with_log_volume": null, "hydrostatic_bulk_modulus_GPa": null}, "structure": {"cell": {"a": 5.363, "c": 4.201}, "sites": [["Ce", "1a", 0, 0, 0], ["Zn", "2c", "1/3", "2/3", 0], ["Zn", "3g", 0.5, 0, 0.5]], "relaxed_in": "r²SCAN", "starting_structure": "a measured one from the Crystallography Open Database"}, "ground_state": {"method": "r²SCAN", "program": "dft", "energy_above_hull_meV_per_atom": 0, "magnetic_order": "antiferromagnetic", "kind_of_order_is_decided_in_this_method": false}, "notes_on_the_results": {"notes": ["Under pressure the energy jumps in a strained cell, as it does where the electrons end in another state, so no slope is given.", "Its elastic constants didn't settle whether the structure is mechanically stable, and these results are for it with its symmetry kept.", "The remaining notes are on the crystal's structure and ground state.", "Learned potentials relaxed some other structures of this formula and put them higher, and DFT didn't calculate them, so one may still be lower.", "The magnetic order is undecided, since the states that were compared may fill their orbitals differently."]}, "run_times": {"this_property": ["r²SCAN relaxation in a fixed cell, 6 runs (12 atoms, 432 k-points, spin-polarised): from 2.0 min to 6.7 min (both of those: 3 steps) on 16 vCPUs (AMD EPYC), summing to 22 min."]}}